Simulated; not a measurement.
{"formula": "Zr6IrN4", "space_group": "Cmcm", "property": "plasma frequency and Fermi velocity", "method": {"name": "r²SCAN", "program": "The DFT code and BoltzTraP2 26.3.1", "known_error": "In our tests on 28 metals, its plasma frequencies missed the measured ones by 13% in the median and were mostly too high, most of all in the magnets Fe and FeSn, at 1.7 and 2.6 times the measured."}, "notes": ["BoltzTraP2 interpolated the bands from 840 irreducible k-points. The sums over the Fermi surface are at 300 K, without spin–orbit coupling. The plasma frequency is Drude's, unscreened. All electrons are taken to have one mean free path λ, which isn't calculated. Correlations that make electrons heavier are left out."], "structure": {"cell": {"a": 3.296, "b": 11.065, "c": 17.258}, "sites": [["Zr", "4a", 0, 0, 0], ["Zr", "4c", 0, 0.1526, 0.25], ["Zr", "8f", 0, 0.2752, 0.5795], ["Zr", "8f", 0, 0.4596, 0.1514], ["Ir", "4c", 0, 0.8381, 0.25], ["N", "8f", 0, 0.0953, 0.1197], ["N", "8f", 0, 0.3625, 0.0389]], "relaxed_in": "r²SCAN", "starting_structure": "a calculated one from the Alexandria database"}, "values": {"plasma_frequency_eV": 3.4, "rms_fermi_velocity_1e5_m_per_s": 4.09, "resistivity_times_mean_free_path_1e-16_ohm_m2": 18.7, "lowest_plasma_frequency_eV": 2.24, "highest_plasma_frequency_eV": 4.01, "resistivity_times_mean_free_path_along_best_axis_1e-16_ohm_m2": 14.6, "resistivity_times_mean_free_path_along_worst_axis_1e-16_ohm_m2": 34.2}, "ground_state": {"method": "r²SCAN", "program": "dft", "energy_above_hull_meV_per_atom": 18, "magnetic_order": "none"}, "notes_on_the_results": {"notes": ["The plasma frequency is 4.01 eV along a, 3.70 along b and 2.24 along c, with a root mean square of 3.40. On their own k-mesh, these sums have 0.38 states per eV and atom at the Fermi level.", "The resistivity times λ is 14.6 × 10⁻¹⁶ Ω m² along a, 15.9 along b and 34.2 along c, with a harmonic mean of 18.7."]}, "run_times": {"this_property": ["r²SCAN single point with band energies, 7 runs (22 atoms, 160 k-points): from 34 s (bands at 72 k-points) to 99 s (bands at 840 k-points) on 16 vCPUs, summing to 6.8 min.", "BoltzTraP2, band interpolation and Boltzmann transport, 4 runs (22 atoms, 9 bands): from 4 s (72 irreducible k-points) to 8 s (840 irreducible k-points) on 4 vCPUs (AMD EPYC), summing to 20 s.", "Together these used 1.8 vCPU-hours."]}}